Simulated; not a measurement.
{"formula": "YAu2Zn9", "space_group": "I4_1/amd", "property": "relaxed structure and formation energy", "method": {"name": "r²SCAN", "program": "dft", "known_error": "On alloys and other crystals with few anions or none in our tests, it missed measured formation enthalpies by 0.05 eV per atom and volumes by 1.5% on average. Its competing phases and elements may have used any of our builds. Put on one zero, their energies agreed within 0.13 meV per atom in nine of ten, but about one magnetic run in fifty ended in another state."}, "notes": ["A learned potential took the relaxation's first steps, and DFT finished it. No distortion of lower symmetry was looked for, except any that an order of spins or orbitals brings, so the crystal may be unstable against one.", "The values with spin–orbit coupling rest on a further run, with no atom moved. All the others leave it out.", "The hull is built from a list of measured and predicted phases of these elements, in the same method. Most of those were relaxed by a learned potential and then loosely by DFT, which in a few left the potential's cell as it was.", "In our tests the cohesive energies of 22 transition metals missed by 0.4 eV per atom on average, and a compound carries its elements' errors in proportion.", "The states at the Fermi level are averaged over about 0.1 eV.", "A label such as Zn1 counts that element's sites, in the structure's order.", "The formation energy is relative to hcp Y (ferromagnetic in r²SCAN, unlike the real metal; the moments lower that metal by about 40 meV per Y atom), fcc Au and hcp Zn.", "Our list of phases has no other structure of this formula, so none was compared."], "structure": {"origin_choice": 2, "cell": {"a": 10.598, "c": 6.838}, "sites": [["Y", "4a", 0, 0.75, 0.125], ["Au", "8d", 0, 0, 0.5], ["Zn", "4b", 0, 0.25, 0.375], ["Zn", "32i", 0.121, 0.0421, 0.172]], "relaxed_in": "r²SCAN", "before_relaxation": {"source": "a calculated one from the Alexandria database", "space_group": "I4_1/amd", "origin_choice": 2, "cell": {"a": 10.745, "c": 6.924}, "sites": [["Y", "4a", 0, 0.75, 0.125], ["Au", "8d", 0, 0, 0.5], ["Zn", "4b", 0, 0.25, 0.375], ["Zn", "32i", 0.1205, 0.0425, 0.171]]}}, "values": {"formation_energy_eV_per_atom": -0.311, "energy_above_hull_meV_per_atom": 0, "cohesive_energy_eV_per_atom": 2.33, "band_gap_eV": 0.0, "states_at_fermi_level_per_eV_per_atom": 0.23, "unenhanced_sommerfeld_coefficient_mJ_per_K2_per_mol_of_atoms": 0.54, "density_g_per_cm3": 9.27, "volume_Å3_per_atom": 16.0, "magnetic_order": "none", "formation_energy_with_spin_orbit_eV_per_atom": -0.321, "band_gap_with_spin_orbit_eV": 0.0, "states_at_fermi_level_with_spin_orbit_per_eV_per_atom": 0.23, "dimensions_of_bonding": 3, "is_polar": false, "nearest_neighbours_Å": {"Zn–Zn": 2.52, "Au–Zn": 2.62, "Y–Zn": 3.26}, "neighbours": {"Y": "18 Zn (8 at 3.26, 8 at 3.37 and 2 at 3.42 Å) and 4 Au at 3.69 Å", "Au": "10 Zn (4 at 2.62, 4 at 2.65 and 2 at 2.78 Å) and 2 Y at 3.69 Å", "Zn1": "4 Au at 2.78 Å, 8 Zn at 2.90 Å and 2 Y at 3.42 Å", "Zn2": "8 Zn at 2.52 to 3.07 Å, 2 Au at 2.62 and 2.65 Å and 2 Y at 3.26 and 3.37 Å"}, "lowest_mixture_of_other_formulas": [{"formula": "Y2AuZn16", "space_group": "R3m", "share_of_atoms": 0.5, "formation_energy_eV_per_atom": -0.306, "structure_is_from": "Alexandria"}, {"formula": "AuZn3", "space_group": "Pm-3n", "share_of_atoms": 0.316, "formation_energy_eV_per_atom": -0.18, "structure_is_from": "the Materials Project"}, {"formula": "YAu2Zn3", "space_group": "P6/mmm", "share_of_atoms": 0.184, "formation_energy_eV_per_atom": -0.538, "structure_is_from": "OQMD"}], "energy_above_that_mixture_meV_per_atom": -2}, "notes_on_the_results": {"notes": ["The relaxed crystal is itself among the listed phases, one from Alexandria.", "No lower state came from starting with parallel or opposed spins."]}, "run_times": {"relaxation_and_ground_state": ["The learned potential PET-MAD, first guess at the structure, which DFT may not use (24 atoms): 15 s on 4 vCPUs (AMD EPYC).", "r²SCAN single point, 2 runs (24 atoms): 16 s (32 k-points, spin-polarised) and 22 s (96 k-points, light settings) on 4 vCPUs (AMD EPYC).", "r²SCAN single point, 9 runs: from 7 s (24 atoms, 6×6×6 k-mesh, light settings) to 2.6 min (48 atoms, 108 k-points, spin-polarised, light settings) on 16 vCPUs, summing to 6.0 min.", "r²SCAN relaxation (24 atoms, 96 k-points, 4 steps): 15 s on 16 vCPUs (Intel Xeon).", "r²SCAN single point with band energies (24 atoms, 160 k-points, bands at 81 k-points): 39 s on 16 vCPUs (Intel Xeon).", "r²SCAN single point with density of states (24 atoms, 45 k-points, 360-point k-mesh for the density of states): 9 s on 16 vCPUs (AMD EPYC).", "r²SCAN+SOC single point with density of states (24 atoms, 45 k-points, 360-point k-mesh for the density of states): 25 s on 16 vCPUs (AMD EPYC).", "Together these used 2.0 vCPU-hours."]}}